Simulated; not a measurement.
{"formula": "Rb2CrCl4", "space_group": "I4/mmm", "property": "optical response and colour of a metal", "method": {"name": "r²SCAN+U+rVV10 (U = 1 eV on Cr)", "program": "dft", "known_error": "In our tests on 21 metals, its reflectance near 633 nm missed the measured one by 4 percentage points in the median, but by 19 to 28 in copper, TiN and AuAl₂, and in an earlier test by 38 in VN."}, "notes": ["The spectrum is that of independent particles, without local fields or spin–orbit coupling. The free electrons' damping isn't calculated, but taken as 0.1 eV. The transitions between bands are smeared by 0.1 eV, and their lifetimes, which would smooth peaks and dips, are left out.", "A reflectance is a flat surface's at normal incidence, and the colour is that of its mirror reflection in daylight. They and ε are means over polarisations. The film is free-standing and has that mean ε, and the sunlight is AM1.5G. The sphere is far smaller than the wavelength, and a value for a range is a mean over photon energy. The dip is the lowest clear local minimum from 390 to 750 nm, and its place is only rough.", "These are the figures of the magnetic order that is given, and can change much with that order. The plasma energy and colour can be far off if the moments are false.", "The lowest plasmon is taken as the first energy at which ε₁ rises through zero with an ε₂ under 2, or under 5 if that zero is sharp. The strongest peak of energy loss can lie far higher.", "The remaining notes are on the crystal's structure and ground state.", "r²SCAN+U+rVV10 can choose the wrong magnetic order, or give one to a crystal that really has none."], "caution": "The crystal's structure or ground state is in some doubt; see the notes after the results.", "structure": {"cell": {"a": 5.009, "c": 15.768}, "sites": [["Rb", "4e", 0, 0, 0.36], ["Cr", "2a", 0, 0, 0], ["Cl", "4c", 0, 0.5, 0], ["Cl", "4e", 0, 0, 0.1547]], "relaxed_in": "r²SCAN+U+rVV10 (U = 1 eV on Cr)", "starting_structure": "a calculated one from the Materials Project"}, "values": {"unscreened_plasma_energy_of_free_electrons_eV": 1.57, "least_unscreened_plasma_energy_over_polarisations_eV": 0.17, "polarisation_of_plasmon_and_onset": "across c", "lowest_plasmon_eV": 1.46, "interband_onset_eV": 0.46, "width_of_clear_window_above_plasmon_eV": 4.86, "reflectance_percent": {"450 nm": 6, "550 nm": 4, "633 nm": 3, "650 nm": 3}, "permittivity_at_633_nm": {"ε1": 2.0, "ε2": 0.05}, "dip_in_reflectance": {"wavelength_nm": 680, "reflectance_percent": 3}, "interband_ε2": {"0.5 eV": 1.0, "0.75 eV": 2.0, "1 eV": 1.9, "1.25 eV": 0.93, "1.5 eV": 0.43, "2 eV": 0.01, "3 eV": 0.06, "5 eV": 0.51}, "colour_CIELAB": {"L*": 25, "a*": -3, "b*": -7, "C*": 7}, "sunlight_absorbed_by_an_opaque_piece_percent": 87, "daylight_through_a_10_nm_film_percent": 99, "width_of_hyperbolic_range_eV": 0.3, "absorption_of_a_small_sphere_in_water_um2_per_um3": {"400 to 700 nm": 0.45, "700 to 1350 nm": 9.7}, "mean_interband_ε2_from_800_to_2500_nm": 1.4}, "ground_state": {"method": "r²SCAN+U+rVV10", "program": "dft", "energy_above_hull_meV_per_atom": 11, "magnetic_order": "ferromagnetic", "kind_of_order_is_decided_in_this_method": false}, "notes_on_the_results": {"notes": ["The free electrons' plasma energy is 1.57 eV (1.9 across c and 0.2 along c). The plasmon is given for light polarised across c, where the crystal conducts best. With the transitions between bands, the lowest plasmon lies at 1.46 eV, where that polarisation's ε₁ rises through zero and ε₂, with the free electrons' part, is 0.87. By axis, the lowest plasmons are: 1.46 eV across c and none under 8 eV along c.", "Up to 8 eV, the mean ε₂ of the transitions between bands has local peaks of 2.0 at 0.8 eV, 0.41 at 4.3 eV, 1.4 at 5.4 eV and 2.9 at 6.6 eV. For light polarised across c, the ε₂ of the transitions between bands first reaches 1 at 0.46 eV. It stays under 1 from the plasmon up to 6.32 eV, which is a clear window of 4.86 eV.", "At 633 nm, depending on the polarisation, it reflects 1% across c and 8% along c, a contrast of 7 points.", "Between 0.5 and 5 eV, a small sphere of it in water absorbs with its most prominent peak at 1.16 eV, where its cross-section for each volume is 17 μm² per μm³ and ε is −1.1 + 2.2i for the polarisation that absorbs most. The sphere's plasmon needs ε₁ near −3.5 and a small ε₂.", "From 0.3 eV, the lowest energy that is looked at, to 0.60 eV the crystal is hyperbolic: ε₁ is negative for one polarisation and positive for another, and in both larger in size than ε₂. The loss matters least at 0.37 eV, where ε is −19 + 6.9i across c and 2.9 + 0.05i along c. Its upper end is set by the negative ε₁, and just beyond it ε is −4.3 + 4.3i across c.", "The remaining notes are on the crystal's structure and ground state.", "The crystal lies 11 meV per atom above another structure of this formula, one from the Materials Project in space group Cmce.", "The magnetic order is undecided, since the lowest states are too close to rank with confidence.", "The Cr ions lie on a symmetry axis and, by a rough count from the net moment, may have their d level partly filled, and no run started from a Jahn–Teller distortion that alternates from ion to ion. So r²SCAN+U+rVV10 could have missed a gap that needs such a distortion, or an order of the orbitals or charges.", "The crystal comes out as a metal with its U, which suits insulators: a U favours moments, and an order of charges or orbitals that would open a gap can be missed."]}, "run_times": {"this_property": ["r²SCAN+U+rVV10 single point with independent-particle optics (7 atoms, 512 k-points, 60 empty bands, spin-polarised): 6.7 min on 16 vCPUs (AMD EPYC)."]}}